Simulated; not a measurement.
{"formula": "CaIn2As2", "space_group": "R-3m", "property": "surface energy and band edges", "of": {"face": "(1 0 -1 1)", "termination": "half a plane of Ca, with As at 0.95 Å beneath it as cut"}, "method": {"name": "r²SCAN+rVV10 on a slab, with HSE06 for the band edges that are marked so", "program": "dft", "known_error": "In our tests on ten faces, ionisation energies were on average 0.4 eV off in HSE06 and 0.8 in r²SCAN, and up to 1.1 and 1.7 too low (MgO), and seven faces' affinities 0.3 and 0.4 eV off on average, and up to 0.9 and 1.2; the surface energy is untested."}, "notes": ["The cut leaves half of one plane on each side, and a face that ends in a whole plane can have very different values.", "The cut breaks 8.1 Ca–As (3.01 Å) and 5.4 In–As (2.69 Å) bonds per nm², for the two new faces together.", "The slab is bare and stoichiometric. A learned potential (PET-OMat) chose its cut and starting positions, from which r²SCAN+rVV10 relaxed it, with its middle held. A reconstruction may have been missed."], "caution": "The crystal's structure or ground state is in some doubt; see the notes after the results.", "structure": {"cell": {"a": 4.161, "c": 26.511}, "sites": [["Ca", "3a", 0, 0, 0], ["In", "6c", 0, 0, 0.4476], ["As", "6c", 0, 0, 0.265]], "relaxed_in": "r²SCAN+rVV10", "starting_structure": "a calculated one from the Alexandria database", "slab": {"atoms": 60, "thickness_A": 21.4, "surface_cell": {"a": 8.32, "b": 9.16, "gamma": 103.1}}}, "values": {"surface_energy_J_per_m2": 0.92, "ionisation_energy_eV": 3.05, "electron_affinity_eV": 2.75, "ionisation_energy_hse06_eV": 3.1, "electron_affinity_hse06_eV": 2.62, "gap_at_face_eV": 0.3, "tensile_surface_stress_averaged_over_directions_N_per_m": -0.1, "outer_atoms_move_out_from_slab_middle_A": {"Ca": -0.23}}, "ground_state": {"method": "r²SCAN+rVV10", "program": "dft", "energy_above_hull_meV_per_atom": 0, "magnetic_order": "none"}, "notes_on_the_results": {"notes": ["Another cut of this face gives 0.96 J/m².", "The remaining notes are on the crystal's structure and ground state.", "In r²SCAN+rVV10, a gap as narrow as this crystal's is often half the real one, or less."]}, "run_times": {"this_property": ["The learned potential PET-OMat, first guess at the structure, which DFT may not use (5 atoms): 6 s on 4 vCPUs (AMD EPYC).", "The learned potential PET-OMat, screening and relaxations of candidate slabs, 3 runs (at most 128 atoms): from 20 s (1 face) to 2.8 min (12 faces) on 16 vCPUs, summing to 3.9 min.", "r²SCAN+rVV10 relaxation in a fixed cell, 9 runs (cell with vacuum): from 26 s (20 atoms, 36 k-points, 2 steps) to 74 s (60 atoms, 9 k-points, 5 steps) on 16 vCPUs (AMD EPYC), summing to 6.2 min.", "r²SCAN+rVV10 single point, 11 runs: from 9 s (10 atoms, 160 k-points) to 80 s (60 atoms, 16 k-points, cell with vacuum) on 16 vCPUs (AMD EPYC), summing to 6.0 min.", "r²SCAN+rVV10 single point, 5 runs: from 14 s (5 atoms, 231 k-points) to 59 s (5 atoms, 1,482 k-points) on 4 vCPUs (AMD EPYC), summing to 2.6 min.", "r²SCAN+rVV10 single point with band energies, 3 runs (cell with vacuum): from 44 s (30 atoms, 28 k-points, bands at 26 k-points) to 1.8 min (60 atoms, 16 k-points, bands at 17 k-points) on 16 vCPUs (AMD EPYC), summing to 3.5 min.", "r²SCAN+rVV10 single point with band energies, 2 runs (5 atoms, bands at 1 k-point): 5 s (121 k-points) and 6 s (196 k-points) on 4 vCPUs (AMD EPYC).", "HSE06 single point with band energies, 2 runs (5 atoms, 121 k-points, bands at 3 k-points): 20 to 21 s each on 16 vCPUs (AMD EPYC).", "HSE06 single point, 4 runs (cell with vacuum): from 45 s (20 atoms, 12 k-points) to 89 s (40 atoms, 4 k-points) on 16 vCPUs (AMD EPYC), summing to 4.7 min.", "Together these used 6.9 vCPU-hours.", "These runs were for 4 cuts of its faces together."]}}